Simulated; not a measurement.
{"formula": "Tl2DyBiS4", "space_group": "P2/m", "property": "effective masses", "method": {"name": "r²SCAN+rVV10 without spin–orbit coupling or phonons, as the bare bands' conductivity masses, averaged over each edge's carriers at 300 K", "program": "Our DFT code and BoltzTraP2 26.3.1 (and our DFT code for the ground state's spin–orbit coupling)", "known_error": "We have no test with 4f electrons in the core, and in our tests on two lead chalcogenides, of whose gaps spin–orbit coupling takes much, masses without it were about four times the measured ones or more."}, "notes": ["A carrier's mass is the harmonic mean over directions.", "The distance to the next band is the least at one k-point, among the states within 0.1 eV of the edge.", "Real 4f levels, which are left out, can lie within the gap, and then take the place of a band edge.", "Coordinates of k are in the reciprocal axes of the conventional cell.", "The remaining notes are on the crystal's structure and ground state.", "Dy is calculated as trivalent, with its 4f electrons held in the core, so their moment and levels are left out. Its PAW file is pslibrary's, regenerated with an added f projector that was set by agreement with VASP.", "The ground state's two gaps alone don't show whether spin–orbit coupling has inverted the bands.", "Without spin–orbit coupling, the gap in r²SCAN+rVV10 of a compound of Pb, Bi or Po can be far wider than the real one, as it is in PbTe and Bi₂Te₃.", "With spin–orbit coupling a gap in r²SCAN+rVV10 is usually too narrow, unless the bands are inverted, so it needn't be nearer the real one than the gap without."], "caution": "Some of these results are doubtful; see the notes after them.", "structure": {"cell": {"a": 7.027, "b": 4.032, "c": 7.758, "beta": 107.37}, "sites": [["Tl", "1a", 0, 0, 0], ["Tl", "1e", 0.5, 0.5, 0], ["Dy", "1f", 0, 0.5, 0.5], ["Bi", "1g", 0.5, 0, 0.5], ["S", "2m", 0.227, 0, 0.7025], ["S", "2n", 0.2561, 0.5, 0.2922]], "relaxed_in": "r²SCAN+rVV10", "starting_structure": "a calculated one from the Alexandria database"}, "values": {"electron_mass_mₑ": 0.26, "electron_masses_by_direction_mₑ": {"at 2° from [101]": 0.18, "along b": 0.21, "at 8° from [10−1]": 0.8}, "electron_density_of_states_mass_mₑ": 0.3, "effective_density_of_conduction_states_at_300_K_per_cm3": 4.2e+18, "conduction_bottom_at": "zone-boundary point k = (0.5, 0.5, −0.5)", "distance_to_the_next_conduction_band_eV": 0.41, "hole_mass_mₑ": 0.46, "hole_masses_by_direction_mₑ": {"at 3° from the normal to the ab plane": 0.29, "at 3° from a": 0.61, "along b": 0.67}, "hole_density_of_states_mass_mₑ": 0.47, "effective_density_of_valence_states_at_300_K_per_cm3": 8.1e+18, "valence_top_at": "zone-boundary point k = (0, 0, 0.5)", "distance_to_the_next_valence_band_eV": 1.05}, "ground_state": {"method": "r²SCAN+rVV10", "program": "Our DFT code, and our DFT code for spin–orbit coupling", "energy_above_hull_meV_per_atom": 0, "magnetic_order_without_4f_moments": "none"}, "notes_on_the_results": {"notes": ["Spin–orbit coupling, which is left out, takes much of r²SCAN+rVV10's gap, so the real masses may be far from these, and even several times lighter.", "Spin–orbit coupling, which is left out, may take much of so narrow a gap or invert it, which would make these masses false.", "The remaining notes are on the crystal's structure and ground state.", "The earlier builds can't add it with PAW files that hold 4f electrons in the core. The two runs' gaps are 0.52 eV with the coupling and 0.96 eV without it. The gap with the coupling is given as it stands, so its difference from the ground state's own gap includes the change of PAW data."]}, "run_times": {"this_property": ["Our DFT code, r²SCAN+rVV10 single point with band energies (8 atoms, 48 k-points, bands at 75 k-points): 13 s on 4 vCPUs (Intel Xeon).", "Our DFT code, r²SCAN+rVV10 single point with band energies, 4 runs (8 atoms, 48 k-points): from 7 s (bands at 259 k-points) to 18 s (bands at 320 k-points) on 16 vCPUs (Intel Xeon), summing to 50 s.", "BoltzTraP2, band interpolation and Boltzmann transport (8 atoms, 3 bands, 572 irreducible k-points): 5 s on 4 vCPUs (AMD EPYC).", "Together these used 15 vCPU-minutes."]}}